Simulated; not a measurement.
{"formula": "WSb3(PO4)6", "space_group": "R3", "property": "electric field gradients and quadrupole couplings", "method": {"name": "r²SCAN+U (U = 3 eV on W)", "program": "dft", "known_error": "In our tests on 74 crystals, none a known magnet or with a U, 83 quadrupole couplings lay typically 10% from the measured ones, but small ones can be far off, and in four salts with nearly degenerate d orbitals Fe's Mössbauer splittings were mostly 1.6 to 3 times too large."}, "notes": ["The gradients are for atoms at rest. Vzz is the tensor's principal value of largest size. A coupling is the size of eQVzz/h, for the isotope's tabulated quadrupole moment Q (Stone, IAEA, INDC(NDS)-0833, 2021). A site's number counts its element's sites in the structure's order.", "Spin–orbit coupling is left out, which can move the gradients at and beside W and Sb. In our tests it moved some heavy elements' by next to nothing, and Bi's in Bi₂Se₃ by over half.", "We haven't compared a gradient at W with measurement, so the known error doesn't cover it.", "The gradients are those of the magnetic state, whose order, uneven filling of the orbitals or slight distortion can give a site a gradient or an asymmetry that the structure's symmetry forbids. Where it makes a site's atoms differ, the largest is given. An NQR line leaves out the hyperfine field of that order, which would split it.", "The remaining notes are on the crystal's structure and ground state.", "r²SCAN+U can choose the wrong magnetic order, or give one to a crystal that really has none."], "caution": "Some of these results are doubtful; see the notes after them.", "values": {"sites": {"W": {"Vzz_1e21_V_per_m2": 1.55, "asymmetry": 0.0}, "Sb1": {"Vzz_1e21_V_per_m2": 0.61, "asymmetry": 0.0, "Vzz_axis": "along c", "isotope": "121Sb", "quadrupole_coupling_size_MHz": 8.03, "highest_NQR_line_MHz": 2.41}, "Sb2": {"Vzz_1e21_V_per_m2": -5.56, "asymmetry": 0.0, "Vzz_axis": "along c", "isotope": "121Sb", "quadrupole_coupling_size_MHz": 73.0, "highest_NQR_line_MHz": 21.9}, "Sb3": {"Vzz_1e21_V_per_m2": -1.73, "asymmetry": 0.0, "Vzz_axis": "along c", "isotope": "121Sb", "quadrupole_coupling_size_MHz": 22.8, "highest_NQR_line_MHz": 6.83}, "P1": {"Vzz_1e21_V_per_m2": -4.21, "asymmetry": 0.69}, "P2": {"Vzz_1e21_V_per_m2": -4.22, "asymmetry": 0.95}, "O1": {"Vzz_1e21_V_per_m2": 11.7, "asymmetry": 0.5, "isotope": "17O", "quadrupole_coupling_size_MHz": 7.21, "highest_NQR_line_MHz": 2.07}, "O2": {"Vzz_1e21_V_per_m2": 10.8, "asymmetry": 0.35, "isotope": "17O", "quadrupole_coupling_size_MHz": 6.68, "highest_NQR_line_MHz": 1.96}, "O3": {"Vzz_1e21_V_per_m2": 13.5, "asymmetry": 0.24, "isotope": "17O", "quadrupole_coupling_size_MHz": 8.38, "highest_NQR_line_MHz": 2.49}, "O4": {"Vzz_1e21_V_per_m2": 10.3, "asymmetry": 0.13, "isotope": "17O", "quadrupole_coupling_size_MHz": 6.36, "highest_NQR_line_MHz": 1.9}, "O5": {"Vzz_1e21_V_per_m2": 8.77, "asymmetry": 0.35, "isotope": "17O", "quadrupole_coupling_size_MHz": 5.43, "highest_NQR_line_MHz": 1.59}, "O6": {"Vzz_1e21_V_per_m2": 13.5, "asymmetry": 0.43, "isotope": "17O", "quadrupole_coupling_size_MHz": 8.38, "highest_NQR_line_MHz": 2.43}, "O7": {"Vzz_1e21_V_per_m2": 10.0, "asymmetry": 0.05, "isotope": "17O", "quadrupole_coupling_size_MHz": 6.2, "highest_NQR_line_MHz": 1.86}, "O8": {"Vzz_1e21_V_per_m2": 9.74, "asymmetry": 0.28, "isotope": "17O", "quadrupole_coupling_size_MHz": 6.03, "highest_NQR_line_MHz": 1.78}}}, "structure": {"cell": {"a": 8.549, "c": 22.834}, "sites": [["W", "3a", 0, 0, 0.0006], ["Sb", "3a", 0, 0, 0.2083], ["Sb", "3a", 0, 0, 0.4939], ["Sb", "3a", 0, 0, 0.7075], ["P", "9b", 0.0131, 0.2836, 0.1037], ["P", "9b", 0.039, 0.6699, 0.2661], ["O", "9b", 0.0069, 0.1873, 0.4364], ["O", "9b", 0.0488, 0.8074, 0.5424], ["O", "9b", 0.0506, 0.2092, 0.1604], ["O", "9b", 0.0678, 0.2031, 0.0508], ["O", "9b", 0.0793, 0.5143, 0.4308], ["O", "9b", 0.1717, 0.7123, 0.9233], ["O", "9b", 0.179, 0.7175, 0.6224], ["O", "9b", 0.1827, 0.7501, 0.3124]], "relaxed_in": "r²SCAN+U (U = 3 eV on W)", "starting_structure": "a calculated one from the Alexandria database"}, "ground_state": {"method": "r²SCAN+U", "program": "dft", "energy_above_hull_meV_per_atom": 45, "magnetic_order": "ferromagnetic", "kind_of_order_is_decided_in_this_method": false}, "notes_on_the_results": {"notes": ["By Löwdin's projections, Sb1's p orbital along the axis of Vzz holds 0.55 electrons, and the two across it 0.55 each on average; Sb2's p orbital along the axis of Vzz holds 0.55 electrons, and the two across it 0.51 each on average; Sb3's p orbital along the axis of Vzz holds 0.48 electrons, and the two across it 0.46 each on average. These counts move charge from anions to cations, so they compare only between sites with like neighbours, and to about 0.03 electron. In our tests an imbalance of under 0.2 electron followed the gradient poorly.", "Where the asymmetry is near 1, Vzz's sign and axis say little.", "The remaining notes are on the crystal's structure and ground state.", "Started from a learned potential's guess instead, DFT relaxes the crystal into another form, with space group P1 and 13.77 Å³ per atom, which is 23 meV per atom lower, and which the energy above the hull doesn't count.", "The magnetic order is undecided, since the lowest states are too close to rank with confidence. The spins lie 8.5 Å or more apart and hardly couple, so they would be paramagnetic at all but the lowest temperatures.", "The gap depends on the order: in r²SCAN+U and on the same k-points, another state, with opposed spins and no net moment, has a gap that is 0.07 eV wider.", "Where a spin is spread over several atoms, as here, the gap in r²SCAN+U was mostly from a tenth to nearly all of HSE06's in our tests."]}, "run_times": {"this_property": ["r²SCAN+U single point with electric field gradients (34 atoms, 108 k-points, spin-polarised): 67 s on 16 vCPUs (AMD EPYC).", "r²SCAN+U single point (34 atoms, 108 k-points, spin-polarised): 71 s on 16 vCPUs (AMD EPYC).", "Together these used 37 vCPU-minutes."]}}